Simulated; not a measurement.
{"formula": "Sc2O3", "space_group": "Ia-3", "property": "a dopant's or impurity's charge states, levels and formation energy", "of": {"defect": "interstitial Pt"}, "series": ["Guests between the atoms in Sc2O3 (Ia-3)", "Pt between the atoms in different crystals"], "results": {"r²SCAN": {"method": {"name": "r²SCAN supercell at one k-point, searched from several starting structures in PBEsol, corrected for its size, and set against HSE06's band edges, with the energies of the states that are stable or nearly so from a larger supercell of 160 atoms", "program": "VASP 6.6.1 for the supercells and the alignment of the band edges, and our DFT code for the host's permittivities, gap in HSE06 and competing phases, with our own scripts for the search, the relaxations and the size correction", "known_error": "As it's run here, against 10 measured levels of interstitials (all in Si or Ge), this method was 0.08 eV off on average, or 7% of the gap (18% at worst), where guessing mid-gap is 27% off. Any that it didn't find in the gap (2) count as at its edge. That passed our mark. As it's run here, against 33 measured levels of 4d and 5d metals on a site (21 in Si or Ge), this method was 0.18 eV off on average, or 14% of the gap (35% at worst), and mostly too high, where guessing mid-gap is 26% off. Any that it didn't find in the gap (5) count as at its edge. That passed our mark. The tests of the method as it's run here weren't blind: the calculation, and our rules for which values count, were refined after results on those cases had been seen, though nothing was fitted to them. Formation energies were checked only for 8 interstitial 3d metals in Si, and were 0.43 eV (16%) from measured ones on average, and mostly too low.", "formation_energies": "They are VASP's, all lowered by 0.20 eV, which is our DFT code's difference from it on single points at a charge of 0, each with its own elements. That is because VASP's PAW files here are lighter. At a charge of +4 the shifted energy still lies about 0.16 eV above our DFT code's."}, "values": {"host_band_gap_in_HSE06_eV": 5.69, "stable_charges": [4, 3, 2, 0, -2], "further_charges_may_be_stable": true, "transition_levels": [{"charges": "+4/+3", "above_valence_band_eV": 1.69, "below_conduction_band_eV": 4.0}, {"charges": "+3/+2", "above_valence_band_eV": 1.8, "below_conduction_band_eV": 3.89}, {"charges": "+2/0", "above_valence_band_eV": 2.56, "below_conduction_band_eV": 3.14}, {"charges": "0/-2", "above_valence_band_eV": 4.43, "below_conduction_band_eV": 1.26}], "formation_energy_with_fermi_level_at_valence_band_top_eV": {"+4": -3.16, "+3": -1.47, "+2": 0.34, "+1": 3.12, "0": 5.45, "-1": 10.57, "-2": 14.31}, "formation_energy_with_fermi_level_in_mid_gap_eV": 5.45, "growth_for_these_energies": {"favours_the_defect": "most", "chemical_potentials_from_elements_at_0_K_eV": {"Pt": 0.0}, "in_equilibrium_with": ["elemental Pt"]}, "unpaired_electrons": {"+4": 0, "+3": 1, "+2": 0, "0": 0, "-2": 0}, "capture_of_a_carrier": {"charge_before": 2, "captures": "electron", "zero_phonon_line_eV": 2.91, "relaxation_energy_eV": null, "mean_phonon_energy_meV": null, "huang_rhys_factor": null, "classical_barrier_to_nonradiative_capture_eV": null, "emission_peak_if_radiative_eV": null, "emission_width_at_300_K_eV": null}}, "bader_charges": {"method": "Bader's partition of r²SCAN's density in our DFT code, on VASP's structures and spins, in units of e. They are usually much smaller than formal charges.", "by_the_cell's_charge": {"+4": {"guest": 1.34, "nearest_neighbours": [{"element": "O", "count": 6, "mean_charge": -1.2, "in_the_perfect_crystal": -1.4}]}, "+3": {"guest": 1.01, "nearest_neighbours": [{"element": "O", "count": 6, "mean_charge": -1.25, "in_the_perfect_crystal": -1.4}]}, "+2": {"guest": 0.78, "nearest_neighbours": [{"element": "O", "count": 4, "mean_charge": -1.24, "in_the_perfect_crystal": -1.4}]}, "0": {"guest": -0.05, "nearest_neighbours": [{"element": "Sc", "count": 1, "mean_charge": 1.89, "in_the_perfect_crystal": 2.1}, {"element": "O", "count": 3, "mean_charge": -1.28, "in_the_perfect_crystal": -1.4}]}, "−2": {"guest": -0.97, "nearest_neighbours": [{"element": "Sc", "count": 3, "in_the_perfect_crystal": 2.1}, {"element": "O", "count": 3, "mean_charge": -1.35, "in_the_perfect_crystal": -1.4}]}}}, "second_code": {"method": "Our DFT code repeated the stable states in r²SCAN as single points on VASP's structures and spins, with its own PAW files and its own energies of the elements. It then searched each for a lower electronic state, with the spin free and the atoms held. The structures, the band edges, any change in a larger supercell and any hydrogen-like estimate are taken from the first calculation, so those aren't checked.", "levels_above_valence_band": {"(+4/+3)": {"VASP_eV": 1.69, "dft_eV": 1.78, "difference_as_percent_of_the_gap": 1.5}, "(+3/+2)": {"VASP_eV": 1.8, "dft_eV": 1.83, "difference_as_percent_of_the_gap": 0.4}, "(+2/0)": {"VASP_eV": 2.56, "dft_eV": 2.58, "difference_as_percent_of_the_gap": 0.5}, "(0/−2)": {"VASP_eV": 4.43, "dft_eV": 4.41, "difference_as_percent_of_the_gap": -0.4}}, "formation_energy_from_the_elements_in_mid_gap": {"VASP_eV": 5.64, "dft_eV": 5.45, "difference_as_percent": -3.5}, "search_by_charge": {"+4": "It found no state more than 0.05 eV lower.", "+3": "It found no state more than 0.05 eV lower.", "+2": "It found no state more than 0.05 eV lower.", "0": "It found no state more than 0.05 eV lower.", "−2": "It found no state more than 0.05 eV lower."}}, "g0w0": {"method": "Our DFT code ran G₀W₀ from r²SCAN, without spin–orbit coupling, on the host's own cell, with a k-mesh of 2×2×2, and on the defect's closed shells, with the supercell's 80 sites and one k-point. A closed shell's quasiparticle gives the level with the atoms held, and our own code corrects that for the cell's size, taking its charge as a point. VASP's energy of the relaxation that follows is added where an electron leaves, and subtracted where one arrives. A level that takes several electrons at once is the mean of its steps. These levels weren't converged in the cell's size or checked against measurements, and a d or f level can depend strongly on the functional from which G₀W₀ starts.", "host's_gap_eV": 6.34, "levels": {"(+4/+3)": {"r²SCAN's_level_as_percent_of_HSE06's_gap": 30, "G₀W₀'s_level_above_its_valence_band_eV": 1.76, "as_percent_of_its_gap": 28, "steps": [{"from_charge": 4, "to_charge": 3, "G₀W₀'s_level_with_the_atoms_held_eV": 3.24, "r²SCAN's_relaxation_energy_eV": 1.42, "change_in_a_larger_supercell_eV": -0.06}]}, "(+3/+2)": {"r²SCAN's_level_as_percent_of_HSE06's_gap": 32, "G₀W₀'s_level_above_its_valence_band_eV": 1.75, "as_percent_of_its_gap": 28, "steps": [{"from_charge": 2, "to_charge": 3, "G₀W₀'s_level_with_the_atoms_held_eV": 0.21, "r²SCAN's_relaxation_energy_eV": 1.53, "change_in_a_larger_supercell_eV": 0.01}]}, "(+2/0)": {"r²SCAN's_level_as_percent_of_HSE06's_gap": 45, "G₀W₀'s_level_above_its_valence_band_eV": 2.8, "as_percent_of_its_gap": 44, "steps": [{"from_charge": 2, "to_charge": 1, "G₀W₀'s_level_with_the_atoms_held_eV": 5.26, "r²SCAN's_relaxation_energy_eV": 2.03, "change_in_a_larger_supercell_eV": -0.09, "doubt": "With the atoms held in the first supercell, the carrier may be mixed with its band, so this relaxation energy isn't settled, and the level is less sure."}, {"from_charge": 0, "to_charge": 1, "G₀W₀'s_level_with_the_atoms_held_eV": 1.56, "r²SCAN's_relaxation_energy_eV": 0.94, "change_in_a_larger_supercell_eV": -0.02}]}}}}, "HSE06": {"method": {"name": "HSE06 supercell at one k-point, with the atoms relaxed from where r²SCAN left them after a search in PBEsol, and corrected for its size, with r²SCAN's changes of energy in a larger supercell of 160 atoms", "program": "Our DFT code, after the semilocal runs in VASP 6.6.1, with our own scripts for the search, the relaxations and the size correction", "known_error": "As it's run here, against 9 measured levels of interstitials (all in Si or Ge), this method was 0.13 eV off on average, or 12% of the gap (28% at worst), where guessing mid-gap is 26% off. Any that it didn't find in the gap (2) count as at its edge. That missed our pass mark, since it lacked over a fifth of the levels. It gave no value for 1 more. As it's run here, against 33 measured levels of 4d and 5d metals on a site (21 in Si or Ge), this method was 0.12 eV off on average, or 10% of the gap (32% at worst), and mostly too high, where guessing mid-gap is 26% off. Any that it didn't find in the gap (6) count as at its edge. That passed our mark. The tests of the method as it's run here weren't blind: the calculation, and our rules for which values count, were refined after results on those cases had been seen, though nothing was fitted to them."}, "values": {"host_band_gap_eV": 5.71, "stable_charges": [4, 2, 0, -2], "further_charges_may_be_stable": true, "transition_levels": [{"charges": "+4/+2", "above_valence_band_eV": 1.83, "below_conduction_band_eV": 3.88}, {"charges": "+2/0", "above_valence_band_eV": 2.72, "below_conduction_band_eV": 2.99}, {"charges": "0/-2", "above_valence_band_eV": 4.58, "below_conduction_band_eV": 1.13}]}}, "DD-RSH-CAM": {"method": {"name": "DD-RSH-CAM supercell at one k-point, with the atoms relaxed from where r²SCAN left them after a search in PBEsol, and corrected for its size, with r²SCAN's changes of energy in a larger supercell of 160 atoms", "program": "Our DFT code, after the semilocal runs in VASP 6.6.1, with our own scripts for the search, the relaxations and the size correction", "known_error": "As it's run here, against 9 measured levels of interstitials (all in Si or Ge), this method was 0.23 eV off on average, or 20% of the gap (54% at worst), and mostly too high, where guessing mid-gap is 26% off. Any that it didn't find in the gap (2) count as at its edge. That missed our pass mark, since it lacked over a fifth of the levels. It gave no value for 1 more. As it's run here, against 31 measured levels of 4d and 5d metals on a site (21 in Si or Ge), this method was 0.17 eV off on average, or 13% of the gap (32% at worst), and mostly too high, where guessing mid-gap is 25% off. Any that it didn't find in the gap (6) count as at its edge. That passed our mark. It gave no value for 2 more. The tests of the method as it's run here weren't blind: the calculation, and our rules for which values count, were refined after results on those cases had been seen, though nothing was fitted to them."}, "values": {"host_band_gap_eV": 7.28, "stable_charges": [4, 2, 0, -2], "further_charges_may_be_stable": true, "transition_levels": [{"charges": "+4/+2", "above_valence_band_eV": 2.6, "below_conduction_band_eV": 4.68}, {"charges": "+2/0", "above_valence_band_eV": 3.58, "below_conduction_band_eV": 3.7}, {"charges": "0/-2", "above_valence_band_eV": 5.48, "below_conduction_band_eV": 1.8}]}}}, "formation_energy_from_the_elements_in_mid_gap": {"about": "The guest comes from its element at 0 K, and any atom that it replaces returns to its own, so no compound limits their chemical potentials. The Fermi level is in the middle of HSE06's gap, and each method has its own lowest charge there. The elements have r²SCAN's structures and magnetic orders in each method, but for weak moments and moves worth under 0.05 eV, and any change that r²SCAN found in a larger supercell is added in each. Unless it's noted otherwise, the r²SCAN and rev-vdW-DF2 values are VASP's, shifted by our DFT code's difference from it on single points in r²SCAN. The HSE06 value comes from the same code and supercells as its levels, with no dispersion forces. The rev-vdW-DF2 value comes from single points in VASP on r²SCAN's structures and spins, at each charge within 0.5 eV of the lowest in r²SCAN. HSE06's and rev-vdW-DF2's formation energies haven't been checked against measurements. HSE06's value rests on elemental Pt, and a hybrid is poorly suited to a metal with partly filled d bands.", "r²SCAN": {"program": "VASP, shifted towards our DFT code", "charge": 0, "energy_eV": 5.45}, "HSE06": {"program": "our DFT code", "charge": 0, "energy_eV": 5.45, "by_charge_with_fermi_level_at_valence_band_top_eV": {"+4": -3.66, "+2": 0.0, "0": 5.45, "−2": 14.62}}, "rev-vdW-DF2": {"program": "VASP, shifted towards our DFT code", "charge": 0, "energy_eV": 5.24}, "agreement": {"on_the_sign": "they agree", "spread_eV": 0.21, "spread_as_percent_of_the_mean_size": 4}}, "explaining_quantities": {"about": "These are for the first supercell, and the charges that came out stable, except those whose energy is only an estimate. Each functional relaxes from the last one's structure, and stops once it's predicted to gain under 8 meV more (16 in r²SCAN, after its first step), so distances may be a few hundredths of an Å off its own minimum, or still the last one's. One k-point can split bonds that should be equal, by as much as 6% for a soft centre in a narrow gap, and so a splitting of that size doesn't show a real distortion. A guest's move off its site may be false too. Orbitals are Kohn–Sham ones at the supercell's one k-point, which misses the band edges, and count from that functional's own valence-band top with no correction for the cell's charge, so they aren't transition levels. The nearest atoms needn't all be bonded.", "host_band_edges_on_r²SCAN's_structure_with_the_mean_potentials_aligned": {"r²SCAN": {"valence_band_top_eV": 0.0, "conduction_band_bottom_eV": 4.45}, "HSE06": {"valence_band_top_eV": -0.68, "conduction_band_bottom_eV": 5.02}}, "host_static_permittivity_in_r²SCAN_principal_values": [15.6, 15.6, 15.6], "r²SCAN": {"moments_and_shares": "within VASP's atomic spheres", "by_charge": {"+4": {"nearest_atoms_Å": {"O": [2.03, 2.03, 2.03, 2.03, 2.04, 2.04]}, "largest_move_of_a_host_atom_Å": 0.26, "the_cell's_moment_μB": 0, "highest_filled_orbital": {"eV": -0.18, "percent_on_the_guest": 1}, "lowest_empty_orbital": {"eV": 2.5, "percent_on_the_guest": 51}}, "+3": {"no_atom_moved_in_this_functional": true, "nearest_atoms_Å": {"O": [2.04, 2.04, 2.04, 2.04, 2.26, 2.26]}, "largest_move_of_a_host_atom_Å": 0.23, "the_cell's_moment_μB": 1, "moment_on_the_guest_μB": 0.51, "highest_filled_orbital": {"eV": 1.15, "percent_on_the_guest": 48}, "lowest_empty_orbital": {"eV": 2.38, "percent_on_the_guest": 54}}, "+2": {"nearest_atoms_Å": {"O": [2.0, 2.01, 2.02, 2.05]}, "largest_move_of_a_host_atom_Å": 1.82, "the_cell's_moment_μB": 0, "highest_filled_orbital": {"eV": 0.72, "percent_on_the_guest": 57}, "lowest_empty_orbital": {"eV": 4.04, "percent_on_the_guest": 51}}, "0": {"nearest_atoms_Å": {"O": [2.0, 2.04, 2.41], "Sc": [2.37]}, "largest_move_of_a_host_atom_Å": 0.78, "the_cell's_moment_μB": 0, "highest_filled_orbital": {"eV": 1.43, "percent_on_the_guest": 52}, "lowest_empty_orbital": {"eV": 4.66, "percent_on_the_guest": 1}}, "-2": {"nearest_atoms_Å": {"O": [2.29, 2.34, 2.79], "Sc": [2.37, 2.4, 2.59]}, "largest_move_of_a_host_atom_Å": 2.15, "the_cell's_moment_μB": 0, "highest_filled_orbital": {"eV": 2.15, "percent_on_the_guest": 44}, "lowest_empty_orbital": {"eV": 4.68, "percent_on_the_guest": 4}}}}, "HSE06": {"moments_and_shares": "Hirshfeld's and Voronoi's, in our DFT code", "by_charge": {"+4": {"nearest_atoms_Å": {"O": [2.01, 2.01, 2.01, 2.02, 2.02, 2.02]}, "largest_move_of_a_host_atom_Å": 0.25, "the_cell's_moment_μB": 0, "highest_filled_orbital": {"eV": -0.19, "percent_on_the_guest": 1}, "lowest_empty_orbital": {"eV": 4.03, "percent_on_the_guest": 43}}, "+2": {"nearest_atoms_Å": {"O": [1.99, 2.0, 2.0, 2.03]}, "largest_move_of_a_host_atom_Å": 1.81, "the_cell's_moment_μB": 0, "highest_filled_orbital": {"eV": 0.75, "percent_on_the_guest": 46}, "lowest_empty_orbital": {"eV": 5.54, "percent_on_the_guest": 13}}, "0": {"nearest_atoms_Å": {"O": [1.99, 2.02, 2.4], "Sc": [2.37]}, "largest_move_of_a_host_atom_Å": 0.76, "the_cell's_moment_μB": 0, "highest_filled_orbital": {"eV": 1.75, "percent_on_the_guest": 45}, "lowest_empty_orbital": {"eV": 5.91, "percent_on_the_guest": 2}}, "-2": {"nearest_atoms_Å": {"O": [2.28, 2.31, 2.81], "Sc": [2.37, 2.4, 2.61]}, "largest_move_of_a_host_atom_Å": 2.16, "the_cell's_moment_μB": 0, "highest_filled_orbital": {"eV": 2.64, "percent_on_the_guest": 37}, "lowest_empty_orbital": {"eV": 5.87, "percent_on_the_guest": 7}}}}, "DD-RSH-CAM": {"moments_and_shares": "Hirshfeld's and Voronoi's, in our DFT code", "by_charge": {"+4": {"nearest_atoms_Å": {"O": [2.0, 2.0, 2.0, 2.0, 2.0, 2.0]}, "largest_move_of_a_host_atom_Å": 0.25, "the_cell's_moment_μB": 0, "highest_filled_orbital": {"eV": -0.2, "percent_on_the_guest": 1}, "lowest_empty_orbital": {"eV": 5.66, "percent_on_the_guest": 43}}, "+2": {"nearest_atoms_Å": {"O": [2.0, 2.0, 2.0, 2.04]}, "largest_move_of_a_host_atom_Å": 1.81, "the_cell's_moment_μB": 0, "highest_filled_orbital": {"eV": 0.68, "percent_on_the_guest": 46}, "lowest_empty_orbital": {"eV": 6.99, "percent_on_the_guest": 3}}, "0": {"nearest_atoms_Å": {"O": [1.98, 2.02, 2.4], "Sc": [2.37]}, "largest_move_of_a_host_atom_Å": 0.75, "the_cell's_moment_μB": 0, "highest_filled_orbital": {"eV": 2.12, "percent_on_the_guest": 48}, "lowest_empty_orbital": {"eV": 7.39, "percent_on_the_guest": 4}}, "-2": {"nearest_atoms_Å": {"O": [2.3, 2.32, 2.82], "Sc": [2.38, 2.4, 2.62, 2.85]}, "largest_move_of_a_host_atom_Å": 2.17, "the_cell's_moment_μB": 0, "highest_filled_orbital": {"eV": 3.2, "percent_on_the_guest": 37}, "lowest_empty_orbital": {"eV": 7.31, "percent_on_the_guest": 10}}}}}, "structure": {"host": {"relaxed_in": "r²SCAN", "relaxed_by": "our DFT code", "cell": {"a": 9.834}, "sites": [["Sc", "8a", 0, 0, 0], ["Sc", "24d", 0.2859, 0, 0.25], ["O", "48e", 0.0955, 0.1415, 0.6312]], "starting_structure": "a measured one from the Crystallography Open Database"}, "defect_in_r²SCAN": {"supercell_vectors_Å": [[0.0, 0.0, -9.834], [0.0, 9.834, 0.0], [9.834, 0.0, 0.0]], "the_16_nearest_atoms_from_the_guest_by_charge_Å": {"+4": [["O", -1.38, -0.95, -1.15], ["O", 1.15, -1.37, -0.95], ["O", -0.96, -1.14, 1.38], ["O", 1.38, 0.96, 1.15], ["O", 0.95, 1.16, -1.38], ["O", -1.15, 1.39, 0.95], ["Sc", -0.34, -2.7, -0.01], ["Sc", -0.01, 0.35, 2.71], ["Sc", 0.01, -0.33, -2.71], ["Sc", -2.71, -0.01, 0.34], ["Sc", 2.71, 0.02, -0.34], ["Sc", 0.34, 2.72, 0.01], ["O", 1.18, -3.42, 1.05], ["O", 1.06, -1.18, 3.43], ["O", 3.43, -1.05, 1.19], ["O", -3.43, 1.06, -1.19]], "+3": [["O", -1.11, 1.4, 0.99], ["O", 1.11, -1.4, -0.99], ["O", 0.99, 1.14, -1.38], ["O", -0.99, -1.14, 1.38], ["O", 1.55, 1.11, 1.22], ["O", -1.55, -1.11, -1.22], ["Sc", -2.68, -0.03, 0.32], ["Sc", 0.04, 0.38, 2.67], ["Sc", -0.04, -0.38, -2.67], ["Sc", 2.68, 0.04, -0.32], ["Sc", -0.38, -2.69, -0.03], ["Sc", 0.38, 2.69, 0.03], ["O", -1.17, 3.4, -1.05], ["O", 1.17, -3.4, 1.05], ["O", -1.06, 1.17, -3.42], ["O", 1.06, -1.17, 3.42]], "+2": [["O", 0.03, 1.28, -1.54], ["O", -0.25, 1.53, 1.28], ["O", -0.27, -1.59, -1.21], ["O", 0.17, -1.33, 1.56], ["Sc", 2.2, -0.91, 0.96], ["Sc", -1.26, -0.07, -2.48], ["Sc", -1.27, 2.49, -0.33], ["Sc", -1.29, 0.01, 2.54], ["Sc", -1.29, -2.56, 0.39], ["O", -2.55, 0.9, -1.03], ["O", 2.55, -1.12, -1.01], ["O", -2.58, -1.01, 1.14], ["O", 2.59, 0.96, 1.29], ["Sc", 1.29, -2.18, -2.44], ["Sc", 1.28, 2.13, 2.55], ["Sc", 1.25, 2.75, -2.38]], "0": [["O", 1.65, 0.2, 1.11], ["O", -1.3, -0.16, -1.56], ["Sc", 0.75, -2.09, -0.81], ["O", -0.51, 2.16, 0.95], ["Sc", -2.15, 1.4, -0.44], ["O", 1.76, -0.62, -1.94], ["Sc", 0.37, 0.95, -2.54], ["Sc", 0.4, 1.01, 2.52], ["O", -0.82, -2.56, 0.9], ["Sc", 2.91, 0.65, -0.48], ["O", 1.84, 2.17, -1.41], ["O", -3.15, -0.19, 0.48], ["O", -0.89, 2.53, -1.82], ["O", -0.86, -0.57, 3.12], ["Sc", -2.31, -1.48, 1.93], ["Sc", 0.41, 3.43, -0.43]], "-2": [["O", -0.17, -1.24, 1.92], ["O", 2.01, -1.21, 0.02], ["Sc", -2.12, 0.49, 0.93], ["Sc", 1.07, 0.48, -2.09], ["Sc", 0.79, 2.35, 0.74], ["O", -0.82, 1.74, 2.03], ["Sc", 0.77, -2.67, 0.79], ["O", 2.3, 1.69, -0.64], ["O", -0.38, -0.8, -2.86], ["O", -2.78, -1.12, -0.49], ["O", 1.99, 1.24, 2.16], ["Sc", 0.43, 0.26, 3.17], ["O", -0.32, 1.72, -2.75], ["Sc", 3.21, 0.27, 0.71], ["Sc", -1.68, -2.11, -1.99], ["O", -0.78, -3.3, -0.52]]}}}, "notes": {"on all the methods": ["Charges from +4 to −2 were calculated, in a supercell of 80 atoms whose images lie 9.8 Å apart. There, at one mean-value k-point, away from Γ, VASP relaxed 203 defect structures with PBEsol, and then, with r²SCAN, the best at each charge that the defect held. A relaxation stops, often at its first step in the second functional, once it is predicted to gain under 4 meV more in the first or 8 meV in the second (16 after its first step), and that gain is counted. One that runs out of steps may have up to 50 meV left. The size correction (after Kumagai and Oba) uses a static permittivity of 15.6. Of the structures in PBEsol, 156 began from random places, at charges of +4, +3, +2, +1, 0, −1 and −2, and two of these came to no usable end. An earlier best structure at each such charge was also relaxed further in PBEsol, towards a tolerance of 0.2 meV. Where PBEsol left other forms near the best there, the lowest few were relaxed in r²SCAN too. Last, six in PBEsol began from the best structure of a nearby charge. That stage, with its finds carried to nearby charges, lowered the first supercell's own state by 0.14 eV at +2, 0.33 eV at +1, 0.27 eV at 0, 0.23 eV at −1 and 0.53 eV at −2.", "No charge more positive than +4 was calculated, though it may reach one, so a level may be missing, and the formation energy too high.", "Only its likeliest places and some random ones were calculated, so a lower one may have been missed.", "A guest that takes a host atom's site, and leaves that atom between the others, can count as this defect too, but the search often misses such forms. The values aren't compared with those of the two as separate defects, which may cost less.", "At a charge of −2 it has pushed one O so far that it may have taken that atom's site, and left that atom as the interstitial. The two may then cost less apart.", "Only the nearest neighbours are listed, so longer bonds may be left out.", "Every value leaves out spin–orbit coupling, which in r²SCAN hardly changes the host's gap. It is strong in the 5d shell of Pt, so any level or spin that involves that shell is less sure.", "The host was relaxed with its symmetry kept. On a coarser k-mesh that both codes took, VASP's gap with the supercell's PAW files differs from our DFT code's in HSE06 by −0.010 eV (−0.2%), and in DD-RSH-CAM by +0.015 eV (+0.2%).", "DD-RSH-CAM's share of exact exchange comes from the electronic permittivity in r²SCAN, and wasn't made self-consistent. Fitted to the screening in the random-phase approximation on r²SCAN's bands, its inverse range is 1.45 Å⁻¹.", "The search can still miss a lower structure. In 91 settled defects of a random sample, twelve further random starting structures at each charge that they held lowered the least energy at some Fermi level by over 0.1 eV in 11, in r²SCAN's first supercell. The median of those falls was 0.4 eV (17% of the gap), and the largest 1.9 eV. Counting unstable charges too, 27 of 424 states fell by over 0.1 eV. This record's search had one more round than was tested there, and how often that still misses a structure wasn't measured.", "At a charge of +2, +1, 0 and −1, the search's last stage replaced its earlier state, for a gain of under 0.5 eV. That earlier state could still be the lower in a larger supercell or a hybrid.", "To scale any error here, 0.1 eV is 1.8% of this crystal's gap in HSE06. The tests and other runs of ours that the methods' notes cite mostly used earlier builds of the programs."], "on r²SCAN": ["Aligned by the mean electrostatic potential, HSE06's valence-band top lies 0.68 eV below r²SCAN's, and its conduction-band bottom 0.57 eV above r²SCAN's, whose gap is 4.45 eV with the supercell's settings. Unless it is said below, a deep level stays put while those edges move, so its depth changes by that edge's shift.", "With r²SCAN, VASP also relaxed the states that are stable or nearly so in a larger supercell, of 160 atoms whose images lie 13.9 Å apart, and corrected them likewise. That changed their energies by +0.13 eV at +4, +0.07 eV at +3, +0.07 eV at +2, −0.02 eV at +1, −0.05 eV at 0, −0.14 eV at −1 and −0.12 eV at −2. The results include those changes, while the structures and the relaxation that follows a capture are the first cell's. Any other charge takes the change of the nearest one that was repeated. Counting from the valence-band top, the first cell alone gave (+4/+3) at 1.75 eV; (+3/+2) at 1.80 eV; (+2/0) at 2.61 eV; (0/−2) at 4.47 eV.", "The level (+2/0) takes more than one electron at once (negative U), and there the charge +1 lies 0.23 eV higher. The level (0/−2) takes more than one electron at once (negative U), and there the charge −1 lies 0.69 eV higher.", "At a charge of +4, it has 6 O at 2.03 Å. At a charge of +3, with one unpaired electron and 51% of the atoms' spin on one Pt, it has 6 O at 2.04 to 2.26 Å. At a charge of +2, it has 4 O at 2.00 to 2.05 Å, and one Sc atom has moved 1.8 Å away from it. At a charge of 0, it has 3 O at 2.00 to 2.41 Å and 1 Sc at 2.37 Å, and one Sc atom has moved 0.8 Å away from it. At a charge of −2, it has 3 O at 2.29 to 2.79 Å and 3 Sc at 2.37 to 2.59 Å, and one O atom has moved 2.1 Å away from it.", "At a charge of +2 the defect can capture an electron from the conduction-band bottom, which frees 2.91 eV. The atoms then rearrange, by 27.0 amu^½ Å in mass-weighted distance. An atom moves by 1.5 Å or more, even to the nearest copy of the final structure. Any error in HSE06's gap passes into these energies. This capture is at the level (+2/+1), 2.79 eV above the valence-band top and 2.91 eV below the conduction-band bottom. That isn't among the levels above, since the state at a charge of +1 misses being stable by 0.23 eV where it comes nearest. In that state, with one unpaired electron and 51% of the atoms' spin on one Pt, it has 4 O at 1.98 to 2.38 Å, and one Sc atom has moved 0.7 Å away from it. With the atoms held, the captured electron's level lies near its band as the supercell's own run has that, which needn't be at the edge from which these energies count. So it may be mixed with that band's states, which would weaken the forces, and the relaxation energy, the phonons' energy, the Huang–Rhys factor, the barrier and any emission aren't settled. One pair of parabolas doesn't describe so long a move, so the phonons' energy, the Huang–Rhys factor and the barrier can't be trusted. This isn't the light of a transition within Pt's own d or f shells, which wasn't calculated. In our tests of an earlier version of this method in GaN, emission peaks were 0.15 to 0.9 eV too low, or 4 to 26% of its gap.", "Where Pt has a partly filled d or f shell, its levels are less sure, since r²SCAN misplaces such a shell.", "With the Fermi level less than 0.79 eV above the valence-band top its energy is below zero, so it would form until it had pushed the Fermi level back.", "The size correction reaches 2.8 eV in the first supercell, so the energy at a charge of +4 and +3 is less sure. The charge +3 is stable by only 0.06 eV, which is within this method's error, so it may not be stable at all. HSE06 often makes so wide a gap too narrow, by a few tenths of an eV or, in the widest, by over 2 eV, so levels may lie further from one edge or both than is given, and one just inside the true gap may be missed. The edges' error also passes into the formation energies of charged states, and of those with a shallow or localised carrier.", "The chemical potentials rest on energies at 0 K in r²SCAN, by our DFT code, of the elements, the host and any competing phases, each relaxed within its symmetry and searched for lower magnetic states in small cells. Those phases were picked from lists of known and predicted crystals by earlier calculations and learned potentials' estimates, so one may have been missed. Unmeasured cells that seem to be only the host with a little of the guest weren't counted."], "on HSE06": ["Our DFT code then relaxed the perfect cell and seven of the defect's structures in HSE06, on the same lattice. The perfect cell's atoms moved by up to 0.01 Å, which gained 0.01 eV, and the defect's structures were given the same moves beforehand. The valence-band top and the gap of 5.71 eV are HSE06's by our DFT code for the crystal's own cell, whose atoms were relaxed likewise, but on a k-mesh and with its symmetry kept. That widened the gap by 0.02 eV.", "At each structure's end our DFT code searched for a lower electronic state, with the net spin free. The atoms were held in that search, so it can miss a state that is lower only once they have moved. For the states that count it found none more than 0.03 eV lower.", "With r²SCAN, VASP also relaxed the states that are stable or nearly so in a larger supercell, of 160 atoms whose images lie 13.9 Å apart, and corrected them likewise. That changed their energies by +0.13 eV at +4, +0.07 eV at +3, +0.07 eV at +2, −0.02 eV at +1, −0.05 eV at 0, −0.14 eV at −1 and −0.12 eV at −2. HSE06 wasn't run in that cell, and its energies at those charges are given the same changes. Any other charge takes the change of the nearest one that was repeated.", "As the Fermi level rises through the gap, the defect's charge goes from +4 to +2, then 0, then −2. (+4/+2) lies 1.83 eV above the valence-band top and 3.88 eV below the conduction-band bottom. It takes more than one electron at once, but there the charge +3 lies 0.03 eV higher, so near that a negative U isn't shown. (+2/0) lies 2.72 eV above the valence-band top and 2.99 eV below the conduction-band bottom. It takes more than one electron at once (negative U), and there the charge +1 lies 0.25 eV higher. (0/−2) lies 4.58 eV above the valence-band top and 1.13 eV below the conduction-band bottom. It takes more than one electron at once (negative U), and there the charge −1 lies 0.77 eV higher.", "Counting from the valence-band top, the study from r²SCAN's energies, in HSE06's gap of 5.69 eV on r²SCAN's structure, has (+4/+3) at 1.69 eV; (+3/+2) at 1.80 eV; (+2/0) at 2.56 eV; (0/−2) at 4.43 eV.", "At a charge of +4, it has 6 O at 2.01 Å. At a charge of +2, it has 4 O at 1.99 to 2.03 Å, and one Sc atom has moved 1.8 Å away from it. At a charge of 0, it has 3 O at 1.99 to 2.40 Å and 1 Sc at 2.37 Å, and one Sc atom has moved 0.8 Å away from it. At a charge of −2, it has 2 O at 2.28 to 2.31 Å and 3 Sc at 2.37 to 2.61 Å, and one O atom has moved 2.2 Å away from it.", "The defect's own relaxation in HSE06 gained 0.06 eV at +4, 0.02 eV at +3, 0.03 eV at +2, 0.02 eV at +1, 0.02 eV at 0, 0.03 eV at −1 and 0.03 eV at −2.", "The following capture's numbers are only for information, and aren't settled, since one of its two states isn't counted as stable. At a charge of +1 the defect can capture a hole from the valence-band top, which frees 2.98 eV. Of that relaxation, 0.45 eV is the correction for the cell's size, mostly for the ions' polarisation beyond it. The motion and its forces are only those within the cell. An atom moves by 1.5 Å or more, even to the nearest copy of the final structure. By the forces that set off that motion, the phonons' mean energy is 52 meV, and so the Huang–Rhys factor is 36. That makes the band 0.72 eV wide at half its height in the cold, and 0.83 eV at 300 K. The two states' parabolas cross 0.18 eV up, which is the classical barrier to capture without light. Any error in HSE06's gap passes into these energies. This capture is at the level (+2/+1), 2.98 eV above the valence-band top and 2.74 eV below the conduction-band bottom. That isn't among the levels above, since the state at a charge of +1 misses being stable by 0.25 eV where it comes nearest. In that state, with one unpaired electron and 52% of the atoms' spin on one Pt, it has 4 O at 1.97 to 2.37 Å, and one Sc atom has moved 0.7 Å away from it.", "Where Pt has a partly filled d or f shell, its levels are less sure, since its starting structures and spins come from semilocal functionals, and a hybrid too can misplace such a shell.", "HSE06 often makes so wide a gap too narrow, by a few tenths of an eV or, in the widest, by over 2 eV, so levels may lie further from one edge or both than is given, and one just inside the true gap may be missed."], "on DD-RSH-CAM": ["Our DFT code then relaxed the perfect cell and seven of the defect's structures in DD-RSH-CAM, on the same lattice. The perfect cell's atoms moved by up to 0.01 Å, which gained 0.05 eV, and the defect's structures were given the same moves beforehand. The valence-band top and the gap of 7.28 eV are DD-RSH-CAM's by our DFT code for the crystal's own cell, whose atoms were relaxed likewise, but on a k-mesh and with its symmetry kept. That widened the gap by 0.05 eV. DD-RSH-CAM's share of exact exchange falls from 100% at short range to 24% at long range, which is the inverse of the crystal's electronic permittivity, and is half way between at 0.3 Å.", "At each structure's end our DFT code searched for a lower electronic state, with the net spin free. The atoms were held in that search, so it can miss a state that is lower only once they have moved. For the states that count it found none more than 0.03 eV lower.", "With r²SCAN, VASP also relaxed the states that are stable or nearly so in a larger supercell, of 160 atoms whose images lie 13.9 Å apart, and corrected them likewise. That changed their energies by +0.13 eV at +4, +0.07 eV at +3, +0.07 eV at +2, −0.02 eV at +1, −0.05 eV at 0, −0.14 eV at −1 and −0.12 eV at −2. DD-RSH-CAM wasn't run in that cell, and its energies at those charges are given the same changes. Any other charge takes the change of the nearest one that was repeated.", "As the Fermi level rises through the gap, the defect's charge goes from +4 to +2, then 0, then −2. (+4/+2) lies 2.60 eV above the valence-band top and 4.68 eV below the conduction-band bottom. It takes more than one electron at once, but there the charge +3 lies 0.01 eV higher, so near that a negative U isn't shown. (+2/0) lies 3.58 eV above the valence-band top and 3.70 eV below the conduction-band bottom. It takes more than one electron at once (negative U), and there the charge +1 lies 0.18 eV higher. (0/−2) lies 5.48 eV above the valence-band top and 1.80 eV below the conduction-band bottom. It takes more than one electron at once (negative U), and there the charge −1 lies 0.87 eV higher.", "Counting from the valence-band top, the study from r²SCAN's energies, in HSE06's gap of 5.7 eV, has (+4/+3) at 1.69 eV; (+3/+2) at 1.80 eV; (+2/0) at 2.56 eV; (0/−2) at 4.43 eV. That puts (+4/+3) 4.00 eV, (+3/+2) 3.89 eV, (+2/0) 3.14 eV and (0/−2) 1.26 eV below HSE06's conduction-band bottom.", "At a charge of +4, it has 6 O at 2.00 Å. At a charge of +2, it has 4 O at 2.00 to 2.04 Å, and one Sc atom has moved 1.8 Å away from it. At a charge of 0, it has 3 O at 1.98 to 2.40 Å and 1 Sc at 2.37 Å, and one Sc atom has moved 0.8 Å away from it. At a charge of −2, it has 2 O at 2.31 Å and 3 Sc at 2.38 to 2.62 Å, and one O atom has moved 2.2 Å away from it.", "The defect's own relaxation in DD-RSH-CAM gained 0.14 eV at +4, 0.05 eV at +3, 0.06 eV at +2, 0.05 eV at +1, 0.05 eV at 0, 0.08 eV at −1 and 0.08 eV at −2.", "The following capture's numbers are only for information, and aren't settled, since one of its two states isn't counted as stable. At a charge of +1 the defect can capture a hole from the valence-band top, which frees 3.76 eV. Of that relaxation, 0.47 eV is the correction for the cell's size, mostly for the ions' polarisation beyond it. The motion and its forces are only those within the cell. An atom moves by 1.5 Å or more, even to the nearest copy of the final structure. By the forces that set off that motion, the phonons' mean energy is 55 meV, and so the Huang–Rhys factor is 35. That makes the band 0.77 eV wide at half its height in the cold, and 0.86 eV at 300 K. The two states' parabolas cross 0.43 eV up, which is the classical barrier to capture without light. Any error in DD-RSH-CAM's gap passes into these energies. This capture is at the level (+2/+1), 3.76 eV above the valence-band top and 3.52 eV below the conduction-band bottom. That isn't among the levels above, since the state at a charge of +1 misses being stable by 0.18 eV where it comes nearest. In that state, with one unpaired electron and 55% of the atoms' spin on one Pt, it has 4 O at 1.97 to 2.36 Å, and one Sc atom has moved 0.7 Å away from it.", "Where Pt has a partly filled d or f shell, its levels are less sure, since its starting structures and spins come from semilocal functionals, and a hybrid too can misplace such a shell.", "In our tests on oxides of Zn, Cd or main-group metals, DD-RSH-CAM's gap was usually wider than the measured one, in nine of them by 0.7 eV on average. So this gap may be too wide, and levels may lie nearer one edge or both than is given."]}, "run_times": ["HSE06 single point, with a search for lower states, in our DFT code (80 atoms): 18 s on one H200.", "HSE06 relaxation, with a search for lower states, in our DFT code (80 atoms): 15 s on one H200.", "HSE06 band edges of the host in our DFT code (40 atoms): 44 s on 16 vCPUs (AMD EPYC).", "HSE06 relaxation of the host's own cell in our DFT code (40 atoms): 368 s on 8 vCPUs (Intel Xeon).", "HSE06 band edges of the host in our DFT code (40 atoms): 79 s on 8 vCPUs (AMD EPYC).", "HSE06 relaxation, with a search for lower states, in our DFT code, 8 runs (81 atoms): 724 to 2,122 s each on 8 vCPUs (AMD EPYC, Intel Xeon).", "DD-RSH-CAM single point, with a search for lower states, in our DFT code, 2 runs (80 to 81 atoms): 360 to 509 s each on 8 vCPUs (AMD EPYC, Intel Xeon).", "DD-RSH-CAM relaxation, with a search for lower states, in our DFT code, 9 runs (80 to 81 atoms): 453 to 2,924 s each on 8 vCPUs (AMD EPYC, Intel Xeon).", "DD-RSH-CAM band edges of the host in our DFT code, 2 runs (40 atoms): 67 to 193 s each on 16 vCPUs (AMD EPYC, Intel Xeon).", "DD-RSH-CAM relaxation of the host's own cell in our DFT code (40 atoms): 847 s on 8 vCPUs (Intel Xeon).", "HSE06 single point, with a search for lower states, in our DFT code (81 atoms): 305 s on 8 vCPUs (Intel Xeon).", "HSE06 single point of a reference in our DFT code (1 atoms): 17 s on 8 vCPUs (AMD EPYC).", "r²SCAN single point, with a search for lower states, in our DFT code, 6 runs (80 to 81 atoms): 64 to 174 s each on 8 vCPUs (Intel Xeon).", "r²SCAN single point of a reference in our DFT code (1 atoms): 3 s on 8 vCPUs (AMD EPYC).", "G₀W₀ of the host in our DFT code (40 atoms): 22 s on 16 vCPUs (AMD EPYC).", "G₀W₀ of a doped supercell in our DFT code, 3 runs (81 atoms): 74 to 232 s each on 16 vCPUs (AMD EPYC, Intel Xeon)."]}